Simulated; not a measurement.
{"formula": "AgC12N2H8Cl", "space_group": "C2", "property": "dielectric response", "method": {"name": "r²SCAN perturbation theory for the field, and r²SCAN+rVV10 finite displacements for the vibrations, at 0 K", "program": "dft", "known_error": "In our tests against measurements, in r²SCAN, electronic permittivities under 5, in transition metals' compounds, were typically 10% off (4 crystals), and static ones under 20 were 4% off (85, mostly measured at room temperature), but no tested crystal was molecular or hydrogen-bonded."}, "notes": ["Harmonic stretches of bonds to H lie several per cent above the real ones.", "Any group that turns in the real crystal, and would add to the static permittivity, is held here in one orientation.", "The indices and the reflectance, at normal incidence, hold well below the gap and above the vibrations, and the polarisability is by Clausius and Mossotti's relation. A single permittivity is a mean over directions, and the single index and the reflectance follow from the mean electronic permittivity. The principal indices are listed lowest first, and the birefringence is their spread.", "Tensors have x along a and y in the plane of a and b, and a Born tensor is that of the atom at its site's listed position, with a row for each direction of the field. An element's sites are numbered in the structure's order.", "The listed frequencies are harmonic, at Γ and transverse, with each degenerate set given once. Stability away from Γ wasn't calculated.", "The static permittivity is for a cell that keeps its shape, so it leaves out any part from a piezoelectric strain.", "The remaining notes are on the crystal's structure and ground state.", "r²SCAN+rVV10 puts Cu's and Ag's filled d levels too high, so such a compound's gap is typically 0.6 to 1.1 eV too narrow, and can close."], "caution": "Some of these results are doubtful; see the notes after them.", "structure": {"cell": {"a": 12.136, "b": 10.078, "c": 4.309, "beta": 108.64}, "sites": [["Ag", "2a", 0, 0.0021, 0], ["C", "4c", 0.0444, 0.4481, 0.9359], ["C", "4c", 0.0478, 0.6923, 0.9346], ["C", "4c", 0.093, 0.5696, 0.8697], ["C", "4c", 0.1775, 0.8098, 0.7527], ["C", "4c", 0.1861, 0.5736, 0.7424], ["C", "4c", 0.2284, 0.6941, 0.6807], ["N", "4c", 0.0918, 0.8095, 0.8802], ["H", "4c", 0.0784, 0.355, 0.8783], ["H", "4c", 0.2078, 0.9071, 0.7074], ["H", "4c", 0.1999, 0.1998, 0.4181], ["H", "4c", 0.2235, 0.4812, 0.6939], ["Cl", "2b", 0, 0.1342, 0.5]], "relaxed_in": "r²SCAN+rVV10", "starting_structure": "a measured one from the Crystallography Open Database"}, "values": {"static_permittivity": 4.41, "electronic_permittivity": 3.56, "ionic_permittivity": 0.85, "refractive_index": 1.89, "principal_refractive_indices": [1.592, 1.916, 2.116], "birefringence": 0.524, "reflectance_below_the_gap": 0.094, "electronic_polarisability_Å3_per_formula_unit": 27.5, "static_permittivity_tensor": [[5.24, 0, -0.64], [0, 4.17, 0], [-0.64, 0, 3.82]], "electronic_permittivity_tensor": [[4.07, 0, -0.79], [0, 3.67, 0], [-0.79, 0, 2.94]], "born_charges_e": [{"site": "Ag", "mean": 1.02, "tensor": [[0.63, 0, -0.41], [0, 1.2, 0], [-0.33, 0, 1.24]]}, {"site": "C1", "mean": -0.07, "tensor": [[-0.11, -0.06, -0.12], [-0.09, 0.1, 0.05], [-0.06, 0, -0.2]]}, {"site": "C2", "mean": 0.18, "tensor": [[0.37, -0.22, -0.11], [0.17, -0.04, -0.11], [-0.12, 0.12, 0.21]]}, {"site": "C3", "mean": -0.11, "tensor": [[-0.2, 0.53, 0.09], [0.13, -0.14, -0.07], [0.14, -0.26, 0.01]]}, {"site": "C4", "mean": 0.24, "tensor": [[0.11, 0.27, -0.12], [-0.11, 0.57, -0.05], [-0.01, -0.14, 0.04]]}, {"site": "C5", "mean": 0.15, "tensor": [[0.26, -0.14, -0.17], [-0.04, 0.28, 0.06], [-0.21, 0.07, -0.08]]}, {"site": "C6", "mean": -0.21, "tensor": [[-0.15, -0.26, -0.04], [0.06, -0.42, -0.03], [0.01, 0.15, -0.05]]}, {"site": "N", "mean": -0.54, "tensor": [[-0.59, 0.02, 0.22], [0.01, -0.56, 0.06], [0.06, 0.06, -0.46]]}, {"site": "H1", "mean": 0.15, "tensor": [[0.09, 0.03, 0.1], [0.08, 0.17, 0.01], [0.05, 0.06, 0.18]]}, {"site": "H2", "mean": 0.05, "tensor": [[0.08, -0.12, 0.09], [-0.02, -0.06, 0.07], [0.06, 0.04, 0.13]]}, {"site": "H3", "mean": 0.19, "tensor": [[0.29, 0.08, 0.05], [0.09, 0.15, -0.03], [0.01, -0.02, 0.14]]}, {"site": "H4", "mean": 0.08, "tensor": [[0.12, 0.08, 0.07], [0, -0.03, -0.07], [0.05, -0.04, 0.16]]}, {"site": "Cl", "mean": -1.27, "tensor": [[-1.14, 0, 0.28], [0, -1.23, 0], [0.37, 0, -1.43]]}], "infrared_active_frequencies_cm-1": [33, 47, 71, 105, 116, 130, 130, 154, 161, 163, 199, 266, 266, 272, 415, 426, 444, 479, 506, 522, 564, 567, 623, 637, 730, 741, 749, 796, 831, 843, 867, 875, 901, 960, 967, 1005, 1012, 1018, 1053, 1070, 1098, 1118, 1158, 1173, 1223, 1248, 1250, 1294, 1339, 1366, 1378, 1426, 1446, 1449, 1472, 1522, 1533, 1592, 1609, 1627, 1639, 3137, 3140, 3148, 3149, 3153, 3160, 3161, 3163], "permittivity_that_each_adds": [0.03, 0.01, 0.29, 0.08, 0.0, 0.01, 0.0, 0.06, 0.09, 0.09, 0.12, 0.01, 0.0, 0.0, 0.0, 0.0, 0.0, 0.0, 0.0, 0.0, 0.0, 0.0, 0.0, 0.0, 0.0, 0.0, 0.01, 0.0, 0.0, 0.0, 0.02, 0.0, 0.0, 0.0, 0.0, 0.0, 0.0, 0.0, 0.0, 0.0, 0.0, 0.0, 0.0, 0.0, 0.0, 0.0, 0.0, 0.0, 0.0, 0.0, 0.0, 0.0, 0.0, 0.0, 0.0, 0.0, 0.0, 0.0, 0.0, 0.0, 0.0, 0.0, 0.0, 0.0, 0.0, 0.0, 0.0, 0.0, 0.0], "other_optical_frequencies_cm-1": [], "highest_polar_longitudinal_frequency_cm-1": 3163}, "ground_state": {"method": "r²SCAN+rVV10", "program": "dft", "energy_above_hull_meV_per_atom": 221, "magnetic_order": "none"}, "notes_on_the_results": {"notes": ["Of the 0.85 that the ions add to the mean permittivity, 0.29 comes from the vibration at 71 cm⁻¹ (kinetic energy 63% Cl, 22% Ag and 11% C), 0.12 from that at 199 cm⁻¹ (72% Cl and 20% Ag) and 0.09 from that at 161 cm⁻¹ (65% C, 17% N and 11% H). The polar vibrations' mean frequency, weighted by what each adds and taken over inverse squares, is 100 cm⁻¹. That leaves out those under 47 cm⁻¹, which together add only 0.03.", "The lowest optical vibration's kinetic energy is 65% C and 22% Ag, and the highest one's 91% H.", "The lowest vibration at Γ, at 33 cm⁻¹, is too near zero to tell whether the crystal would distort.", "The remaining notes are on the crystal's structure and ground state.", "Its volume ends 6% smaller than in the measured structure from which it began. The calculation leaves out thermal and zero-point expansion."]}, "run_times": {"this_property": ["r²SCAN+rVV10 finite-difference Γ-point phonons with their ground state (24 atoms, 75 k-points): 4.4 min on 16 vCPUs (AMD EPYC).", "r²SCAN DFPT permittivity and Born charges with their ground state (24 atoms, 75 k-points, further k-points of its own for the field's response): 20 s on 16 vCPUs (AMD EPYC).", "Together these used 75 vCPU-minutes."]}}